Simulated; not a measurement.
{"material": "amorphous B₀.₆Hf₀.₄O₁.₇ on GaN", "family": "amorphous insulators on GaN and silicon carbide", "design": {"channel": "GaN", "host": "B", "guest": "Hf", "share": 0.4, "nitrogen": 0}, "what": "one periodic stack of amorphous B₀.₆Hf₀.₄O₁.₇ and GaN(0001), with two interfaces", "formula": "Ga120Hf17B26H18N120O82", "method": "Quenched from the melt with the learned potential PET-MAD, and partly relaxed in r²SCAN with the channel's inner planes held. The barriers use this stack's line-up, HSE06 edges for the channel, and dielectric-dependent PBE0 edges for the vibrating glass. The channel is two mirrored halves, whose backs are capped with hydrogen and face each other across a gap.", "check_against_measurements": {"summary": "Barriers for holes were compared with 18 photoemission values from three groups, mostly of simple oxides on GaN. A change of insulator within one group's values was 0.63 eV off, against 1.03 eV for predicting no change, but among the metal oxides alone it was hardly better than predicting no change. Barriers for electrons failed the same check (1.6 eV off, no better than no change), and oxynitrides, the interface's own dipole and the other properties are unchecked.", "properties": {"barrier for holes": {"bar": "missed, with an error in a change of 0.63 eV, where 0.5 was allowed and predicting no change gives 1.03", "least_change_taken_as_resolved": "0.65 eV"}}, "failed": {"barrier for electrons": "an error in a change of 1.63 eV, against a bar of 0.50 and 1.60 for predicting no change"}}, "known_limit": "Against 12 measured cases on GaN and SiC, ten of this method's conduction edges were within about 0.8 eV, as often high as low. MgO's was about 3 eV too low, and that of an oxide of Al and Ti 1.5 eV too high. So a change in the barrier for electrons between insulators was no better than predicting none.", "caveats": ["By our own rule, a cell is partly crystallised if its cations' strongest Bragg peak is over half a perfect crystal's. Glassy ones have 0.15 to 0.4 of it, and some lie between.", "The hybrid's gaps of these glasses can miss those of real films by about 2 eV either way. Silica's is 9.9 eV against a measured 8.9 (Afanas'ev and Stesmans, 2000), and MgO's barriers on GaN are 2.3 eV for holes and 0.1 for electrons, against a measured 1.2 and 2.8 (Supardan and colleagues, 2019)."], "quench_ps": 13.8, "partly_crystallised": false, "strongest_bragg_peak_of_the_cations": 0.157, "barriers_ev": {"electrons": 3.479, "holes": 1.254}, "r2scan_gap_at_one_k_point_ev": 1.693, "largest_force_left_ev_angstrom": 0.333, "structure_from_learned_potential": {"lattice_angstrom": [[9.567, 5.524, 0.0], [-9.567, 5.524, 0.0], [0.0, 0.0, 47.299]], "sites_fractional": [["Ga", 0.9795, 0.4657, 0.5952], ["Ga", 0.1644, 0.8267, 0.5953], ["Ga", 0.0022, 0.9984, 0.5935], ["Ga", 0.1741, 0.3299, 0.5915], ["Ga", 0.3265, 0.6574, 0.5866], ["Ga", 0.3342, 0.161, 0.5958], ["Ga", 0.4978, 0.4968, 0.5915], ["Ga", 0.6676, 0.8262, 0.5894], ["Ga", 0.516, 0.0022, 0.5918], ["Ga", 0.6572, 0.3236, 0.5938], ["Ga", 0.8305, 0.6633, 0.5922], ["Ga", 0.8352, 0.1745, 0.5926], ["N", 0.1541, 0.652, 0.5829], ["N", 0.3383, 0.9915, 0.5819], ["N", 0.1685, 0.1593, 0.5794], ["N", 0.3342, 0.4988, 0.5768], ["N", 0.4968, 0.8257, 0.5798], ["N", 0.4943, 0.3279, 0.5796], ["N", 0.6648, 0.661, 0.5777], ["N", 0.8353, 0.0009, 0.5804], ["N", 0.6689, 0.1673, 0.577], ["N", 0.8288, 0.4933, 0.5814], ["N", 0.0014, 0.8303, 0.5804], ["N", 0.0094, 0.3272, 0.5773], ["Ga", 0.1627, 0.6647, 0.5387], ["Ga", 0.334, 0.9997, 0.5394], ["Ga", 0.1672, 0.1655, 0.5385], ["Ga", 0.3332, 0.4983, 0.5364], ["Ga", 0.5003, 0.8337, 0.5372], ["Ga", 0.4989, 0.3316, 0.5386], ["Ga", 0.6661, 0.6651, 0.5371], ["Ga", 0.8355, 0.0022, 0.5385], ["Ga", 0.6674, 0.1675, 0.5371], ["Ga", 0.8324, 0.4984, 0.539], ["Ga", 0.0003, 0.8336, 0.5387], ["Ga", 0.0015, 0.333, 0.5374], ["N", 0.0, 0.5, 0.5248], ["N", 0.1667, 0.8333, 0.5248], ["N", 0.0, 0.0, 0.5248], ["N", 0.1667, 0.3333, 0.5248], ["N", 0.3333, 0.6667, 0.5248], ["N", 0.3333, 0.1667, 0.5248], ["N", 0.5, 0.5, 0.5248], ["N", 0.6667, 0.8333, 0.5248], ["N", 0.5, 0.0, 0.5248], ["N", 0.6667, 0.3333, 0.5248], ["N", 0.8333, 0.6667, 0.5248], ["N", 0.8333, 0.1667, 0.5248], ["Ga", 0.0, 0.5, 0.4834], ["Ga", 0.1667, 0.8333, 0.4834], ["Ga", 0.0, 0.0, 0.4834], ["Ga", 0.1667, 0.3333, 0.4834], ["Ga", 0.3333, 0.6667, 0.4834], ["Ga", 0.3333, 0.1667, 0.4834], ["Ga", 0.5, 0.5, 0.4834], ["Ga", 0.6667, 0.8333, 0.4834], ["Ga", 0.5, 0.0, 0.4834], ["Ga", 0.6667, 0.3333, 0.4834], ["Ga", 0.8333, 0.6667, 0.4834], ["Ga", 0.8333, 0.1667, 0.4834], ["N", 0.1667, 0.6667, 0.4698], ["N", 0.3333, 1.0, 0.4698], ["N", 0.1667, 0.1667, 0.4698], ["N", 0.3333, 0.5, 0.4698], ["N", 0.5, 0.8333, 0.4698], ["N", 0.5, 0.3333, 0.4698], ["N", 0.6667, 0.6667, 0.4698], ["N", 0.8333, 1.0, 0.4698], ["N", 0.6667, 0.1667, 0.4698], ["N", 0.8333, 0.5, 0.4698], ["N", 0.0, 0.8333, 0.4698], ["N", 1.0, 0.3333, 0.4698], ["Ga", 0.1667, 0.6667, 0.4285], ["Ga", 0.3333, 1.0, 0.4285], ["Ga", 0.1667, 0.1667, 0.4285], ["Ga", 0.3333, 0.5, 0.4285], ["Ga", 0.5, 0.8333, 0.4285], ["Ga", 0.5, 0.3333, 0.4285], ["Ga", 0.6667, 0.6667, 0.4285], ["Ga", 0.8333, 1.0, 0.4285], ["Ga", 0.6667, 0.1667, 0.4285], ["Ga", 0.8333, 0.5, 0.4285], ["Ga", 0.0, 0.8333, 0.4285], ["Ga", 1.0, 0.3333, 0.4285], ["N", 0.0, 0.5, 0.4149], ["N", 0.1667, 0.8333, 0.4149], ["N", 0.0, 0.0, 0.4149], ["N", 0.1667, 0.3333, 0.4149], ["N", 0.3333, 0.6667, 0.4149], ["N", 0.3333, 0.1667, 0.4149], ["N", 0.5, 0.5, 0.4149], ["N", 0.6667, 0.8333, 0.4149], ["N", 0.5, 0.0, 0.4149], ["N", 0.6667, 0.3333, 0.4149], ["N", 0.8333, 0.6667, 0.4149], ["N", 0.8333, 0.1667, 0.4149], ["Ga", 0.0, 0.5, 0.3736], ["Ga", 0.1667, 0.8333, 0.3736], ["Ga", 0.0, 0.0, 0.3736], ["Ga", 0.1667, 0.3333, 0.3736], ["Ga", 0.3333, 0.6667, 0.3736], ["Ga", 0.3333, 0.1667, 0.3736], ["Ga", 0.5, 0.5, 0.3736], ["Ga", 0.6667, 0.8333, 0.3736], ["Ga", 0.5, 0.0, 0.3736], ["Ga", 0.6667, 0.3333, 0.3736], ["Ga", 0.8333, 0.6667, 0.3736], ["Ga", 0.8333, 0.1667, 0.3736], ["N", 0.1667, 0.6667, 0.36], ["N", 0.3333, 1.0, 0.36], ["N", 0.1667, 0.1667, 0.36], ["N", 0.3333, 0.5, 0.36], ["N", 0.5, 0.8333, 0.36], ["N", 0.5, 0.3333, 0.36], ["N", 0.6667, 0.6667, 0.36], ["N", 0.8333, 1.0, 0.36], ["N", 0.6667, 0.1667, 0.36], ["N", 0.8333, 0.5, 0.36], ["N", 0.0, 0.8333, 0.36], ["N", 1.0, 0.3333, 0.36], ["H", 0.3333, 1.0, 0.3385], ["H", 0.1667, 0.1667, 0.3385], ["H", 0.3333, 0.5, 0.3385], ["H", 0.5, 0.8333, 0.3385], ["H", 0.6667, 0.6667, 0.3385], ["H", 0.6667, 0.1667, 0.3385], ["H", 0.8333, 0.5, 0.3385], ["H", 0.0, 0.8333, 0.3385], ["H", 1.0, 0.3333, 0.3385], ["Ga", 0.0025, 0.5024, 0.0007], ["Ga", 0.1645, 0.8341, 0.9987], ["Ga", 0.9963, 0.9989, 0.998], ["Ga", 0.1613, 0.335, 0.0008], ["Ga", 0.3337, 0.6691, 0.9996], ["Ga", 0.3285, 0.1674, 0.9978], ["Ga", 0.5001, 0.5018, 0.9991], ["Ga", 0.6644, 0.8339, 0.001], ["Ga", 0.4967, 0.9997, 0.0008], ["Ga", 0.669, 0.3333, 0.9998], ["Ga", 0.8329, 0.6677, 0.0011], ["Ga", 0.8371, 0.1732, 0.0028], ["N", 0.1673, 0.67, 0.0135], ["N", 0.3297, 0.0021, 0.0128], ["N", 0.162, 0.1672, 0.0128], ["N", 0.3329, 0.5001, 0.0128], ["N", 0.4986, 0.8343, 0.0141], ["N", 0.4994, 0.3326, 0.0117], ["N", 0.6644, 0.6647, 0.0139], ["N", 0.8339, 0.0035, 0.0133], ["N", 0.6652, 0.1655, 0.0141], ["N", 0.834, 0.5004, 0.0136], ["N", 0.9991, 0.8355, 0.0137], ["N", 0.0013, 0.3386, 0.0157], ["Ga", 0.167, 0.6676, 0.0546], ["Ga", 0.3323, 0.0003, 0.0542], ["Ga", 0.1658, 0.1662, 0.0542], ["Ga", 0.3336, 0.5002, 0.0544], ["Ga", 0.4998, 0.8334, 0.055], ["Ga", 0.4996, 0.3329, 0.0539], ["Ga", 0.6662, 0.6658, 0.055], ["Ga", 0.8343, 0.0003, 0.0548], ["Ga", 0.6661, 0.1663, 0.0552], ["Ga", 0.8336, 0.4999, 0.0548], ["Ga", 0.0005, 0.8342, 0.0546], ["Ga", 0.0008, 0.3345, 0.056], ["N", 0.0, 0.5, 0.0684], ["N", 0.1667, 0.8333, 0.0684], ["N", 0.0, 0.0, 0.0684], ["N", 0.1667, 0.3333, 0.0684], ["N", 0.3333, 0.6667, 0.0684], ["N", 0.3333, 0.1667, 0.0684], ["N", 0.5, 0.5, 0.0684], ["N", 0.6667, 0.8333, 0.0684], ["N", 0.5, 0.0, 0.0684], ["N", 0.6667, 0.3333, 0.0684], ["N", 0.8333, 0.6667, 0.0684], ["N", 0.8333, 0.1667, 0.0684], ["Ga", 0.0, 0.5, 0.1098], ["Ga", 0.1667, 0.8333, 0.1098], ["Ga", 0.0, 0.0, 0.1098], ["Ga", 0.1667, 0.3333, 0.1098], ["Ga", 0.3333, 0.6667, 0.1098], ["Ga", 0.3333, 0.1667, 0.1098], ["Ga", 0.5, 0.5, 0.1098], ["Ga", 0.6667, 0.8333, 0.1098], ["Ga", 0.5, 0.0, 0.1098], ["Ga", 0.6667, 0.3333, 0.1098], ["Ga", 0.8333, 0.6667, 0.1098], ["Ga", 0.8333, 0.1667, 0.1098], ["N", 0.1667, 0.6667, 0.1234], ["N", 0.3333, 1.0, 0.1234], ["N", 0.1667, 0.1667, 0.1234], ["N", 0.3333, 0.5, 0.1234], ["N", 0.5, 0.8333, 0.1234], ["N", 0.5, 0.3333, 0.1234], ["N", 0.6667, 0.6667, 0.1234], ["N", 0.8333, 1.0, 0.1234], ["N", 0.6667, 0.1667, 0.1234], ["N", 0.8333, 0.5, 0.1234], ["N", 0.0, 0.8333, 0.1234], ["N", 1.0, 0.3333, 0.1234], ["Ga", 0.1667, 0.6667, 0.1647], ["Ga", 0.3333, 1.0, 0.1647], ["Ga", 0.1667, 0.1667, 0.1647], ["Ga", 0.3333, 0.5, 0.1647], ["Ga", 0.5, 0.8333, 0.1647], ["Ga", 0.5, 0.3333, 0.1647], ["Ga", 0.6667, 0.6667, 0.1647], ["Ga", 0.8333, 1.0, 0.1647], ["Ga", 0.6667, 0.1667, 0.1647], ["Ga", 0.8333, 0.5, 0.1647], ["Ga", 0.0, 0.8333, 0.1647], ["Ga", 1.0, 0.3333, 0.1647], ["N", 0.0, 0.5, 0.1783], ["N", 0.1667, 0.8333, 0.1783], ["N", 0.0, 0.0, 0.1783], ["N", 0.1667, 0.3333, 0.1783], ["N", 0.3333, 0.6667, 0.1783], ["N", 0.3333, 0.1667, 0.1783], ["N", 0.5, 0.5, 0.1783], ["N", 0.6667, 0.8333, 0.1783], ["N", 0.5, 0.0, 0.1783], ["N", 0.6667, 0.3333, 0.1783], ["N", 0.8333, 0.6667, 0.1783], ["N", 0.8333, 0.1667, 0.1783], ["Ga", 0.0, 0.5, 0.2196], ["Ga", 0.1667, 0.8333, 0.2196], ["Ga", 0.0, 0.0, 0.2196], ["Ga", 0.1667, 0.3333, 0.2196], ["Ga", 0.3333, 0.6667, 0.2196], ["Ga", 0.3333, 0.1667, 0.2196], ["Ga", 0.5, 0.5, 0.2196], ["Ga", 0.6667, 0.8333, 0.2196], ["Ga", 0.5, 0.0, 0.2196], ["Ga", 0.6667, 0.3333, 0.2196], ["Ga", 0.8333, 0.6667, 0.2196], ["Ga", 0.8333, 0.1667, 0.2196], ["N", 0.1667, 0.6667, 0.2332], ["N", 0.3333, 1.0, 0.2332], ["N", 0.1667, 0.1667, 0.2332], ["N", 0.3333, 0.5, 0.2332], ["N", 0.5, 0.8333, 0.2332], ["N", 0.5, 0.3333, 0.2332], ["N", 0.6667, 0.6667, 0.2332], ["N", 0.8333, 1.0, 0.2332], ["N", 0.6667, 0.1667, 0.2332], ["N", 0.8333, 0.5, 0.2332], ["N", 0.0, 0.8333, 0.2332], ["N", 1.0, 0.3333, 0.2332], ["H", 0.3333, 1.0, 0.2547], ["H", 0.1667, 0.1667, 0.2547], ["H", 0.3333, 0.5, 0.2547], ["H", 0.5, 0.8333, 0.2547], ["H", 0.6667, 0.6667, 0.2547], ["H", 0.6667, 0.1667, 0.2547], ["H", 0.8333, 0.5, 0.2547], ["H", 0.0, 0.8333, 0.2547], ["H", 1.0, 0.3333, 0.2547], ["B", 0.0086, 0.3608, 0.9513], ["B", 0.061, 0.4624, 0.7458], ["O", 0.3175, 0.3204, 0.7589], ["O", 0.2841, 0.896, 0.6748], ["O", 0.774, 0.2318, 0.8701], ["O", 0.1941, 0.4535, 0.748], ["O", 0.2525, 0.9428, 0.9035], ["O", 0.7646, 0.3309, 0.6856], ["O", 0.3362, 0.6771, 0.9616], ["O", 0.0683, 0.4167, 0.8116], ["B", 0.6146, 0.1265, 0.813], ["B", 0.7422, 0.2352, 0.9527], ["O", 0.8653, 0.2431, 0.9646], ["O", 0.0182, 0.4968, 0.9606], ["O", 0.7732, 0.4535, 0.7612], ["O", 0.244, 0.0871, 0.702], ["O", 0.5749, 0.1296, 0.8401], ["O", 0.4769, 0.388, 0.9158], ["O", 0.8353, 0.0526, 0.6531], ["Hf", 0.9249, 0.3934, 0.8891], ["O", 0.5972, 0.2506, 0.6289], ["B", 0.1186, 0.9085, 0.7697], ["O", 0.4913, 0.7446, 0.8894], ["O", 0.9479, 0.3214, 0.757], ["O", 0.7802, 0.7739, 0.6723], ["O", 0.2638, 0.3367, 0.7137], ["Hf", 0.3737, 0.1725, 0.7336], ["O", 0.295, 0.1244, 0.6329], ["O", 0.5337, 0.0147, 0.7957], ["Hf", 0.0428, 0.9856, 0.7239], ["B", 0.6603, 0.2324, 0.8588], ["O", 0.0441, 0.0887, 0.6778], ["O", 0.7966, 0.6727, 0.6296], ["O", 0.0781, 0.5597, 0.7681], ["O", 0.479, 0.4844, 0.9595], ["O", 0.1425, 0.7922, 0.8634], ["B", 0.2745, 0.4006, 0.6887], ["O", 0.1622, 0.1567, 0.9123], ["O", 0.6211, 0.9072, 0.724], ["O", 0.0787, 0.463, 0.8617], ["Hf", 0.9811, 0.6532, 0.9372], ["O", 0.4127, 0.5317, 0.7849], ["O", 0.2875, 0.1658, 0.9596], ["O", 0.2156, 0.4805, 0.682], ["O", 0.9982, 0.9879, 0.6336], ["Hf", 0.6372, 0.5007, 0.8815], ["O", 0.2795, 0.5586, 0.8313], ["O", 0.9234, 0.5702, 0.8184], ["B", 0.7549, 0.9672, 0.732], ["O", 0.5806, 0.3467, 0.7321], ["O", 0.6551, 0.0175, 0.6229], ["O", 0.8109, 0.0872, 0.7487], ["B", 0.7215, 0.9613, 0.6376], ["O", 0.2121, 0.6629, 0.6566], ["O", 0.1378, 0.8675, 0.7953], ["Hf", 0.8222, 0.4586, 0.7168], ["O", 0.9807, 0.9737, 0.9589], ["Hf", 0.4704, 0.9209, 0.7051], ["B", 0.959, 0.0458, 0.6557], ["B", 0.5607, 0.0126, 0.9401], ["O", 0.6798, 0.1323, 0.9327], ["O", 0.8388, 0.6639, 0.962], ["B", 0.9411, 0.1978, 0.7497], ["O", 0.6927, 0.8252, 0.631], ["O", 0.9924, 0.344, 0.9221], ["O", 0.2065, 0.0447, 0.758], ["B", 0.8692, 0.7426, 0.6879], ["O", 0.465, 0.8301, 0.8294], ["O", 0.8742, 0.3105, 0.6227], ["Hf", 0.896, 0.421, 0.7931], ["Hf", 0.7106, 0.2087, 0.6535], ["O", 0.0074, 0.8448, 0.6903], ["O", 0.3514, 0.3793, 0.669], ["O", 0.5182, 0.8998, 0.9214], ["O", 0.6778, 0.7767, 0.8378], ["O", 0.6567, 0.6127, 0.9216], ["B", 0.1381, 0.4735, 0.8368], ["B", 0.5962, 0.8573, 0.9047], ["O", 0.8208, 0.6162, 0.6994], ["Hf", 0.2734, 0.3247, 0.933], ["B", 0.792, 0.7672, 0.8435], ["B", 0.5457, 0.4992, 0.9341], ["O", 0.1418, 0.8254, 0.9599], ["O", 0.6769, 0.8254, 0.9635], ["B", 0.455, 0.8763, 0.8036], ["O", 0.01, 0.8342, 0.7515], ["O", 0.792, 0.6664, 0.861], ["B", 0.4264, 0.428, 0.7741], ["O", 0.5502, 0.4239, 0.7776], ["O", 0.4974, 0.5121, 0.8599], ["Hf", 0.4831, 0.6792, 0.8491], ["O", 0.9765, 0.8141, 0.9172], ["O", 0.8628, 0.5161, 0.9062], ["O", 0.012, 0.4894, 0.7204], ["O", 0.691, 0.3154, 0.9615], ["B", 0.2621, 0.6198, 0.6803], ["O", 0.5809, 0.0358, 0.6739], ["O", 0.8439, 0.9235, 0.7237], ["O", 0.3674, 0.7787, 0.7838], ["Hf", 0.327, 0.6785, 0.9221], ["B", 0.3444, 0.4105, 0.6411], ["Hf", 0.2576, 0.5766, 0.7868], ["B", 0.2191, 0.79, 0.656], ["Hf", 0.1771, 0.0058, 0.6623], ["O", 0.915, 0.8545, 0.83], ["B", 0.6316, 0.4078, 0.758], ["O", 0.1622, 0.6974, 0.9079], ["O", 0.6354, 0.3372, 0.8657], ["O", 0.2153, 0.3493, 0.6286], ["Hf", 0.1549, 0.9954, 0.9332], ["Hf", 0.8053, 0.8185, 0.9369], ["O", 0.0642, 0.1962, 0.7427], ["B", 0.2089, 0.3338, 0.7409], ["O", 0.4688, 0.5026, 0.6288], ["O", 0.4816, 0.997, 0.9624], ["O", 0.4391, 0.0432, 0.7307], ["O", 0.148, 0.821, 0.6349], ["B", 0.1866, 0.818, 0.8905], ["O", 0.7325, 0.241, 0.8026], ["O", 0.2879, 0.4928, 0.9139], ["O", 0.3542, 0.7146, 0.698], ["B", 0.758, 0.7488, 0.6446], ["O", 0.7291, 0.8929, 0.9062], ["O", 0.1243, 0.3385, 0.9617], ["Hf", 0.0292, 0.767, 0.8293]]}, "structure_after_r2scan": {"lattice_angstrom": [[9.567, 5.524, 0.0], [-9.567, 5.524, 0.0], [0.0, 0.0, 47.299]], "sites_fractional": [["Ga", 0.9826, 0.4708, 0.5958], ["Ga", 0.1676, 0.8328, 0.5966], ["Ga", 0.0037, 0.0036, 0.594], ["Ga", 0.1753, 0.3343, 0.5923], ["Ga", 0.3287, 0.6598, 0.5877], ["Ga", 0.3363, 0.166, 0.5957], ["Ga", 0.4993, 0.5002, 0.592], ["Ga", 0.6691, 0.8295, 0.5906], ["Ga", 0.5176, 0.0046, 0.593], ["Ga", 0.6597, 0.3283, 0.5953], ["Ga", 0.8328, 0.668, 0.5933], ["Ga", 0.8379, 0.181, 0.5931], ["N", 0.1569, 0.6571, 0.5837], ["N", 0.3407, 0.996, 0.5823], ["N", 0.1698, 0.1641, 0.5796], ["N", 0.3357, 0.5015, 0.5769], ["N", 0.499, 0.8285, 0.5801], ["N", 0.4978, 0.3323, 0.5799], ["N", 0.6671, 0.6651, 0.5782], ["N", 0.8353, 0.0049, 0.5809], ["N", 0.67, 0.1711, 0.5778], ["N", 0.8311, 0.498, 0.5819], ["N", 0.0039, 0.8352, 0.5809], ["N", 0.0112, 0.3318, 0.5773], ["Ga", 0.1628, 0.6651, 0.5391], ["Ga", 0.3345, 0.0002, 0.5398], ["Ga", 0.1674, 0.1664, 0.5387], ["Ga", 0.3333, 0.4986, 0.5367], ["Ga", 0.5006, 0.834, 0.5376], ["Ga", 0.4996, 0.3323, 0.5389], ["Ga", 0.6664, 0.6656, 0.5376], ["Ga", 0.8354, 0.0027, 0.5388], ["Ga", 0.6675, 0.1681, 0.5377], ["Ga", 0.8323, 0.499, 0.5395], ["Ga", 0.0007, 0.8341, 0.5392], ["Ga", 0.0018, 0.3334, 0.5375], ["N", 0.0, 0.5, 0.5248], ["N", 0.1667, 0.8333, 0.5248], ["N", 0.0, 0.0, 0.5248], ["N", 0.1667, 0.3333, 0.5248], ["N", 0.3333, 0.6667, 0.5248], ["N", 0.3333, 0.1667, 0.5248], ["N", 0.5, 0.5, 0.5248], ["N", 0.6667, 0.8333, 0.5248], ["N", 0.5, 0.0, 0.5248], ["N", 0.6667, 0.3333, 0.5248], ["N", 0.8333, 0.6667, 0.5248], ["N", 0.8333, 0.1667, 0.5248], ["Ga", 0.0, 0.5, 0.4834], ["Ga", 0.1667, 0.8333, 0.4834], ["Ga", 0.0, 0.0, 0.4834], ["Ga", 0.1667, 0.3333, 0.4834], ["Ga", 0.3333, 0.6667, 0.4834], ["Ga", 0.3333, 0.1667, 0.4834], ["Ga", 0.5, 0.5, 0.4834], ["Ga", 0.6667, 0.8333, 0.4834], ["Ga", 0.5, 0.0, 0.4834], ["Ga", 0.6667, 0.3333, 0.4834], ["Ga", 0.8333, 0.6667, 0.4834], ["Ga", 0.8333, 0.1667, 0.4834], ["N", 0.1667, 0.6667, 0.4698], ["N", 0.3333, 1.0, 0.4698], ["N", 0.1667, 0.1667, 0.4698], ["N", 0.3333, 0.5, 0.4698], ["N", 0.5, 0.8333, 0.4698], ["N", 0.5, 0.3333, 0.4698], ["N", 0.6667, 0.6667, 0.4698], ["N", 0.8333, 1.0, 0.4698], ["N", 0.6667, 0.1667, 0.4698], ["N", 0.8333, 0.5, 0.4698], ["N", 0.0, 0.8333, 0.4698], ["N", 1.0, 0.3333, 0.4698], ["Ga", 0.1667, 0.6667, 0.4285], ["Ga", 0.3333, 1.0, 0.4285], ["Ga", 0.1667, 0.1667, 0.4285], ["Ga", 0.3333, 0.5, 0.4285], ["Ga", 0.5, 0.8333, 0.4285], ["Ga", 0.5, 0.3333, 0.4285], ["Ga", 0.6667, 0.6667, 0.4285], ["Ga", 0.8333, 1.0, 0.4285], ["Ga", 0.6667, 0.1667, 0.4285], ["Ga", 0.8333, 0.5, 0.4285], ["Ga", 0.0, 0.8333, 0.4285], ["Ga", 1.0, 0.3333, 0.4285], ["N", 0.0, 0.5, 0.4149], ["N", 0.1667, 0.8333, 0.4149], ["N", 0.0, 0.0, 0.4149], ["N", 0.1667, 0.3333, 0.4149], ["N", 0.3333, 0.6667, 0.4149], ["N", 0.3333, 0.1667, 0.4149], ["N", 0.5, 0.5, 0.4149], ["N", 0.6667, 0.8333, 0.4149], ["N", 0.5, 0.0, 0.4149], ["N", 0.6667, 0.3333, 0.4149], ["N", 0.8333, 0.6667, 0.4149], ["N", 0.8333, 0.1667, 0.4149], ["Ga", 0.0, 0.5, 0.3736], ["Ga", 0.1667, 0.8333, 0.3736], ["Ga", 0.0, 0.0, 0.3736], ["Ga", 0.1667, 0.3333, 0.3736], ["Ga", 0.3333, 0.6667, 0.3736], ["Ga", 0.3333, 0.1667, 0.3736], ["Ga", 0.5, 0.5, 0.3736], ["Ga", 0.6667, 0.8333, 0.3736], ["Ga", 0.5, 0.0, 0.3736], ["Ga", 0.6667, 0.3333, 0.3736], ["Ga", 0.8333, 0.6667, 0.3736], ["Ga", 0.8333, 0.1667, 0.3736], ["N", 0.1667, 0.6667, 0.36], ["N", 0.3333, 1.0, 0.36], ["N", 0.1667, 0.1667, 0.36], ["N", 0.3333, 0.5, 0.36], ["N", 0.5, 0.8333, 0.36], ["N", 0.5, 0.3333, 0.36], ["N", 0.6667, 0.6667, 0.36], ["N", 0.8333, 1.0, 0.36], ["N", 0.6667, 0.1667, 0.36], ["N", 0.8333, 0.5, 0.36], ["N", 0.0, 0.8333, 0.36], ["N", 1.0, 0.3333, 0.36], ["H", 0.3333, 1.0, 0.3385], ["H", 0.1667, 0.1667, 0.3385], ["H", 0.3333, 0.5, 0.3385], ["H", 0.5, 0.8333, 0.3385], ["H", 0.6667, 0.6667, 0.3385], ["H", 0.6667, 0.1667, 0.3385], ["H", 0.8333, 0.5, 0.3385], ["H", 0.0, 0.8333, 0.3385], ["H", 1.0, 0.3333, 0.3385], ["Ga", 0.002, 0.5022, 0.0009], ["Ga", 0.1641, 0.8348, 0.9991], ["Ga", 0.9944, 0.9977, 0.998], ["Ga", 0.1608, 0.3346, 0.0017], ["Ga", 0.3327, 0.6693, 0.9989], ["Ga", 0.3277, 0.1683, 0.998], ["Ga", 0.4993, 0.5015, 0.9992], ["Ga", 0.664, 0.8333, 0.0002], ["Ga", 0.4971, 0.999, 0.0004], ["Ga", 0.6681, 0.3327, 0.9997], ["Ga", 0.8326, 0.6673, 0.0004], ["Ga", 0.836, 0.1731, 0.003], ["N", 0.1671, 0.6701, 0.0134], ["N", 0.331, 0.0032, 0.0125], ["N", 0.1607, 0.1661, 0.0131], ["N", 0.3326, 0.5009, 0.0129], ["N", 0.4983, 0.8332, 0.0138], ["N", 0.4992, 0.3328, 0.0119], ["N", 0.6647, 0.6649, 0.0136], ["N", 0.8324, 0.003, 0.0132], ["N", 0.6644, 0.1652, 0.0142], ["N", 0.8333, 0.5001, 0.0134], ["N", 0.9979, 0.8349, 0.0137], ["N", 0.0001, 0.3383, 0.016], ["Ga", 0.1671, 0.6676, 0.0545], ["Ga", 0.3326, 0.0005, 0.0541], ["Ga", 0.1654, 0.1658, 0.0543], ["Ga", 0.3337, 0.5007, 0.0544], ["Ga", 0.4997, 0.8332, 0.0547], ["Ga", 0.4996, 0.3329, 0.0539], ["Ga", 0.6664, 0.6661, 0.0547], ["Ga", 0.8339, 0.0, 0.0546], ["Ga", 0.6658, 0.1662, 0.0551], ["Ga", 0.8334, 0.5001, 0.0547], ["Ga", 1.0, 0.8339, 0.0545], ["Ga", 0.0005, 0.3345, 0.0562], ["N", 0.0, 0.5, 0.0684], ["N", 0.1667, 0.8333, 0.0684], ["N", 0.0, 0.0, 0.0684], ["N", 0.1667, 0.3333, 0.0684], ["N", 0.3333, 0.6667, 0.0684], ["N", 0.3333, 0.1667, 0.0684], ["N", 0.5, 0.5, 0.0684], ["N", 0.6667, 0.8333, 0.0684], ["N", 0.5, 0.0, 0.0684], ["N", 0.6667, 0.3333, 0.0684], ["N", 0.8333, 0.6667, 0.0684], ["N", 0.8333, 0.1667, 0.0684], ["Ga", 0.0, 0.5, 0.1098], ["Ga", 0.1667, 0.8333, 0.1098], ["Ga", 0.0, 0.0, 0.1098], ["Ga", 0.1667, 0.3333, 0.1098], ["Ga", 0.3333, 0.6667, 0.1098], ["Ga", 0.3333, 0.1667, 0.1098], ["Ga", 0.5, 0.5, 0.1098], ["Ga", 0.6667, 0.8333, 0.1098], ["Ga", 0.5, 0.0, 0.1098], ["Ga", 0.6667, 0.3333, 0.1098], ["Ga", 0.8333, 0.6667, 0.1098], ["Ga", 0.8333, 0.1667, 0.1098], ["N", 0.1667, 0.6667, 0.1234], ["N", 0.3333, 1.0, 0.1234], ["N", 0.1667, 0.1667, 0.1234], ["N", 0.3333, 0.5, 0.1234], ["N", 0.5, 0.8333, 0.1234], ["N", 0.5, 0.3333, 0.1234], ["N", 0.6667, 0.6667, 0.1234], ["N", 0.8333, 1.0, 0.1234], ["N", 0.6667, 0.1667, 0.1234], ["N", 0.8333, 0.5, 0.1234], ["N", 0.0, 0.8333, 0.1234], ["N", 1.0, 0.3333, 0.1234], ["Ga", 0.1667, 0.6667, 0.1647], ["Ga", 0.3333, 1.0, 0.1647], ["Ga", 0.1667, 0.1667, 0.1647], ["Ga", 0.3333, 0.5, 0.1647], ["Ga", 0.5, 0.8333, 0.1647], ["Ga", 0.5, 0.3333, 0.1647], ["Ga", 0.6667, 0.6667, 0.1647], ["Ga", 0.8333, 1.0, 0.1647], ["Ga", 0.6667, 0.1667, 0.1647], ["Ga", 0.8333, 0.5, 0.1647], ["Ga", 0.0, 0.8333, 0.1647], ["Ga", 1.0, 0.3333, 0.1647], ["N", 0.0, 0.5, 0.1783], ["N", 0.1667, 0.8333, 0.1783], ["N", 0.0, 0.0, 0.1783], ["N", 0.1667, 0.3333, 0.1783], ["N", 0.3333, 0.6667, 0.1783], ["N", 0.3333, 0.1667, 0.1783], ["N", 0.5, 0.5, 0.1783], ["N", 0.6667, 0.8333, 0.1783], ["N", 0.5, 0.0, 0.1783], ["N", 0.6667, 0.3333, 0.1783], ["N", 0.8333, 0.6667, 0.1783], ["N", 0.8333, 0.1667, 0.1783], ["Ga", 0.0, 0.5, 0.2196], ["Ga", 0.1667, 0.8333, 0.2196], ["Ga", 0.0, 0.0, 0.2196], ["Ga", 0.1667, 0.3333, 0.2196], ["Ga", 0.3333, 0.6667, 0.2196], ["Ga", 0.3333, 0.1667, 0.2196], ["Ga", 0.5, 0.5, 0.2196], ["Ga", 0.6667, 0.8333, 0.2196], ["Ga", 0.5, 0.0, 0.2196], ["Ga", 0.6667, 0.3333, 0.2196], ["Ga", 0.8333, 0.6667, 0.2196], ["Ga", 0.8333, 0.1667, 0.2196], ["N", 0.1667, 0.6667, 0.2332], ["N", 0.3333, 1.0, 0.2332], ["N", 0.1667, 0.1667, 0.2332], ["N", 0.3333, 0.5, 0.2332], ["N", 0.5, 0.8333, 0.2332], ["N", 0.5, 0.3333, 0.2332], ["N", 0.6667, 0.6667, 0.2332], ["N", 0.8333, 1.0, 0.2332], ["N", 0.6667, 0.1667, 0.2332], ["N", 0.8333, 0.5, 0.2332], ["N", 0.0, 0.8333, 0.2332], ["N", 1.0, 0.3333, 0.2332], ["H", 0.3333, 1.0, 0.2547], ["H", 0.1667, 0.1667, 0.2547], ["H", 0.3333, 0.5, 0.2547], ["H", 0.5, 0.8333, 0.2547], ["H", 0.6667, 0.6667, 0.2547], ["H", 0.6667, 0.1667, 0.2547], ["H", 0.8333, 0.5, 0.2547], ["H", 0.0, 0.8333, 0.2547], ["H", 1.0, 0.3333, 0.2547], ["B", 0.0061, 0.3591, 0.952], ["B", 0.086, 0.5097, 0.7498], ["O", 0.346, 0.3758, 0.7623], ["O", 0.2963, 0.9324, 0.6767], ["O", 0.7706, 0.251, 0.8699], ["O", 0.2228, 0.5052, 0.7502], ["O", 0.2623, 0.9583, 0.9055], ["O", 0.7912, 0.3609, 0.6874], ["O", 0.3307, 0.6766, 0.9608], ["O", 0.0378, 0.4072, 0.8177], ["B", 0.6261, 0.1589, 0.8114], ["B", 0.7393, 0.232, 0.9524], ["O", 0.8623, 0.2425, 0.965], ["O", 0.0155, 0.4952, 0.961], ["O", 0.796, 0.4966, 0.7628], ["O", 0.2574, 0.1317, 0.7021], ["O", 0.5788, 0.1363, 0.8386], ["O", 0.4629, 0.3817, 0.9158], ["O", 0.8378, 0.0691, 0.6525], ["Hf", 0.9365, 0.3939, 0.8892], ["O", 0.6153, 0.2737, 0.6317], ["B", 0.1432, 0.9665, 0.7716], ["O", 0.491, 0.7601, 0.8823], ["O", 0.9745, 0.3677, 0.76], ["O", 0.7989, 0.8011, 0.6727], ["O", 0.2963, 0.3843, 0.7167], ["Hf", 0.3933, 0.2289, 0.7331], ["O", 0.3079, 0.153, 0.6331], ["O", 0.5606, 0.0572, 0.791], ["Hf", 0.062, 0.0329, 0.7248], ["B", 0.6537, 0.2418, 0.8582], ["O", 0.054, 0.1233, 0.6766], ["O", 0.8057, 0.6886, 0.6306], ["O", 0.1055, 0.6034, 0.7735], ["O", 0.4733, 0.479, 0.96], ["O", 0.1722, 0.8183, 0.8638], ["B", 0.2953, 0.4368, 0.6906], ["O", 0.1516, 0.156, 0.9128], ["O", 0.6442, 0.9585, 0.7305], ["O", 0.1042, 0.4848, 0.8652], ["Hf", 0.9875, 0.6563, 0.9371], ["O", 0.4399, 0.58, 0.7913], ["O", 0.2824, 0.168, 0.9601], ["O", 0.2432, 0.5223, 0.6842], ["O", 0.0052, 0.0074, 0.6339], ["Hf", 0.5971, 0.4902, 0.88], ["O", 0.2616, 0.5995, 0.8276], ["O", 0.9518, 0.614, 0.821], ["B", 0.7817, 0.0189, 0.7355], ["O", 0.6029, 0.4008, 0.7337], ["O", 0.6449, 0.0207, 0.6251], ["O", 0.8438, 0.1305, 0.7544], ["B", 0.7206, 0.9719, 0.6384], ["O", 0.2385, 0.7024, 0.659], ["O", 0.1653, 0.9251, 0.7969], ["Hf", 0.8402, 0.4919, 0.7187], ["O", 0.9739, 0.9688, 0.9591], ["Hf", 0.4887, 0.9593, 0.7112], ["B", 0.966, 0.0696, 0.6552], ["B", 0.5657, 0.0077, 0.9391], ["O", 0.6816, 0.1302, 0.9317], ["O", 0.8382, 0.6605, 0.9613], ["B", 0.9715, 0.2455, 0.7534], ["O", 0.6973, 0.8366, 0.632], ["O", 0.9955, 0.3386, 0.9228], ["O", 0.2357, 0.0964, 0.7584], ["B", 0.8898, 0.7767, 0.6894], ["O", 0.4653, 0.8244, 0.8117], ["O", 0.8825, 0.3167, 0.6233], ["Hf", 0.9132, 0.4564, 0.7966], ["Hf", 0.7268, 0.229, 0.6566], ["O", 0.0248, 0.8839, 0.6926], ["O", 0.3536, 0.3977, 0.6699], ["O", 0.523, 0.8956, 0.9198], ["O", 0.683, 0.7871, 0.8372], ["O", 0.6458, 0.6047, 0.9214], ["B", 0.1317, 0.4927, 0.8373], ["B", 0.5957, 0.8559, 0.9003], ["O", 0.8437, 0.6518, 0.7014], ["Hf", 0.2614, 0.3236, 0.9333], ["B", 0.7883, 0.7697, 0.8481], ["B", 0.536, 0.4928, 0.9343], ["O", 0.1427, 0.8298, 0.9605], ["O", 0.6753, 0.8211, 0.9626], ["B", 0.4823, 0.9166, 0.7901], ["O", 0.0256, 0.8947, 0.7552], ["O", 0.7609, 0.6614, 0.8659], ["B", 0.4543, 0.4793, 0.7782], ["O", 0.5794, 0.4778, 0.7802], ["O", 0.4705, 0.5151, 0.8555], ["Hf", 0.4827, 0.6873, 0.8418], ["O", 0.978, 0.8154, 0.9172], ["O", 0.882, 0.5165, 0.9069], ["O", 0.0336, 0.5387, 0.725], ["O", 0.6836, 0.3077, 0.9614], ["B", 0.2863, 0.6616, 0.6832], ["O", 0.5994, 0.0616, 0.6785], ["O", 0.8665, 0.9816, 0.7222], ["O", 0.4007, 0.8451, 0.7668], ["Hf", 0.3341, 0.6853, 0.9211], ["B", 0.3448, 0.4245, 0.6418], ["Hf", 0.3046, 0.6555, 0.7849], ["B", 0.238, 0.8259, 0.6579], ["Hf", 0.1911, 0.0399, 0.6634], ["O", 0.9237, 0.8593, 0.8399], ["B", 0.6564, 0.4578, 0.76], ["O", 0.1748, 0.7134, 0.9084], ["O", 0.6105, 0.3338, 0.8651], ["O", 0.2151, 0.3668, 0.6295], ["Hf", 0.1511, 0.9987, 0.9339], ["Hf", 0.8008, 0.811, 0.9356], ["O", 0.0943, 0.2476, 0.7451], ["B", 0.2388, 0.3858, 0.7439], ["O", 0.4699, 0.5129, 0.629], ["O", 0.4891, 0.9883, 0.962], ["O", 0.4662, 0.1066, 0.7297], ["O", 0.1649, 0.8492, 0.6359], ["B", 0.2041, 0.8359, 0.8917], ["O", 0.7341, 0.2858, 0.8038], ["O", 0.2965, 0.4995, 0.914], ["O", 0.3711, 0.7545, 0.7021], ["B", 0.77, 0.7677, 0.6455], ["O", 0.725, 0.8817, 0.9037], ["O", 0.1219, 0.3385, 0.963], ["Hf", 0.0618, 0.8097, 0.8306]]}, "definitions": "The barrier for holes is the channel's valence edge less the insulator's, and that for electrons is the insulator's conduction edge less the channel's. By our own rule, the glass's valence edge passes over one filled level for every 20 anions, which in oxides usually puts it 0.2 to 0.7 eV under the highest, and with nitrogen can put it further. Its conduction edge passes over up to as many empty levels that are spread over fewer than ten atoms.", "run_times": ["r²SCAN and HSE06 on the channel's crystal (4 atoms): 11 s on 16 vCPUs (Intel Xeon).", "melt, quench and vibrations of the glass with PET-MAD, 6 runs (116 atoms): 936 to 1,379 s each on 4 vCPUs (Intel Xeon).", "r²SCAN relaxation of the glass in the DFT code, 6 runs (116 atoms): 225 to 926 s each on 16 vCPUs (AMD EPYC).", "levels of the glass in the DFT code, once with HSE06 and twice with dielectric-dependent PBE0, 6 runs (116 atoms): 407 to 708 s each on 16 vCPUs (AMD EPYC, Intel Xeon).", "melt and quench of the insulator on the channel with PET-MAD, 10 runs (293 atoms): 593 to 2,355 s each on 16 vCPUs (AMD EPYC, Intel Xeon).", "r²SCAN relaxation of the stack in the DFT code, 10 runs (383 atoms): 440 to 1,163 s each on 16 vCPUs (AMD EPYC, Intel Xeon)."]}